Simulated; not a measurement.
{"formula": "Os2Si3", "space_group": "Pbcn", "property": "point defect", "of": {"defect": "Si vacancy", "site": ["Si", "8d", 0.0742, 0.2048, 0.9427]}, "method": {"name": "r²SCAN supercell at one k-point, searched from several starting structures in PBEsol, corrected for its size, and set against HSE06's band edges", "program": "VASP 6.6.1, with our DFT code for the band edges and the permittivity, and pydefect 0.10.1 for the correction"}, "notes": ["This method has missed carriers that trap themselves on low-spin Co in its oxides, so it may miss one on Os here, and a level near a band edge may in truth be deeper.", "Each charge's spin was chosen at a k-point that splits degenerate levels, and in PBEsol unless another came close there, so a higher one may be the true one. Only the nearest neighbours are listed, so longer bonds may be left out.", "The remaining notes are on the crystal's structure and ground state.", "In an intermetallic compound, boride, carbide or silicide of a transition metal, the gap in r²SCAN can be too wide as well as too narrow."], "caution": "Some of these results are doubtful; see the notes after them.", "values": {"host_band_gap_eV": 1.42, "stable_charges": null, "transition_levels": [{"charges": "-3/-4", "above_valence_band_eV": null, "below_conduction_band_eV": null}], "formation_energy_with_fermi_level_at_valence_band_top_eV": {"-3": null, "-4": 5.51}, "formation_energy_with_fermi_level_in_mid_gap_eV": 2.67, "growth_for_these_energies": {"favours_the_defect": "most", "chemical_potentials_from_elements_at_0_K_eV": {"Si": -0.74}, "in_equilibrium_with": ["solid OsSi from the Materials Project"]}, "opposite_growth": {"chemical_potentials_from_elements_at_0_K_eV": {"Si": -0.63}, "in_equilibrium_with": ["solid OsSi₂ from the Materials Project"], "adds_to_formation_energy_eV": 0.11}}, "structure": {"cell": {"a": 11.188, "b": 8.963, "c": 5.591}, "sites": [["Os", "4c", 0, 0.0374, 0.25], ["Os", "4c", 0, 0.577, 0.25], ["Os", "8d", 0.2449, 0.1871, 0.2377], ["Si", "8d", 0.0742, 0.2048, 0.9427], ["Si", "8d", 0.1324, 0.3965, 0.397], ["Si", "8d", 0.1804, 0.0636, 0.5895]], "relaxed_in": "r²SCAN", "starting_structure": "a calculated one from the Materials Project"}, "ground_state": {"method": "r²SCAN", "program": "our DFT code", "energy_above_hull_meV_per_atom": 0, "magnetic_order": "none"}, "notes_on_the_results": {"notes": ["Charges from +2 to −4 were calculated, in a supercell of 80 atoms whose images lie 10.6 Å apart. There, at one mean-value k-point, away from Γ, VASP relaxed 18 defect structures with PBEsol, and then, with r²SCAN, the best at each charge that the defect held. A relaxation stops, often at its first step in the second functional, once it is predicted to gain under 4 meV more in the first or 8 meV in the second, and that gain is counted. One that runs out of steps may have up to 50 meV left. The size correction (after Kumagai and Oba) uses a static permittivity of 43 to 65 by axis. Of three sites it is on the one that is lowest at a charge of 0, by 0.18 and 0.21 eV in PBEsol. Its other charges were started only there, and on another site its levels may differ.", "Aligned by the mean electrostatic potential, HSE06's valence-band top lies 0.29 eV below r²SCAN's, and its conduction-band bottom 0.16 eV above r²SCAN's, whose gap is 0.97 eV with the supercell's settings. These values leave out spin–orbit coupling, which narrows the ground state's gap by 0.09 eV. Unless it is said below, a deep level stays put while those edges move, so its depth changes by that edge's shift.", "The level (−3/−4) isn't settled: at a charge of −3, its hole might trap itself in so polar a crystal, and no distortion that would trap it was calculated. Whatever that state's energy, the charges −2 and −4 cross 0.68 eV above the valence-band top and 0.75 eV below the conduction-band bottom. It isn't clear whether one of its orbitals shifts with a band edge from r²SCAN to HSE06, which leaves its donor level and its acceptor level unsettled.", "At a charge of 0, its 5 nearest Os (at first 2.38 to 2.56 Å away) move by under 0.05 Å on average, and its 3 nearest Si (at first 2.63 to 2.81 Å away) move about 0.1 Å inwards. At a charge of −1, with one unpaired electron and 57% of the atoms' spin on one Os, its 5 nearest Os (at first 2.38 to 2.56 Å away) move by under 0.05 Å on average, and its 3 nearest Si (at first 2.63 to 2.81 Å away) move about 0.1 Å inwards. At a charge of −4, one Si atom nearby moves 1.0 Å, to lie between two empty sites, and then has 5 Os at 2.35 to 2.75 Å and 2 Si at 2.61 to 2.79 Å.", "The following capture's numbers are only for information, and aren't settled, since the energy of one of its two charges isn't. At a charge of −1 the defect can capture an electron from the conduction-band bottom, which frees 0.73 eV. The atoms then move, by 1.8 amu^½ Å in mass-weighted distance, and give 0.19 eV to phonons, so the emission peaks at 0.54 eV. Of that relaxation, 0.08 eV is the correction for the cell's size, mostly for the ions' polarisation beyond it. The motion and its forces are only those within the cell. By the forces that set off that motion, the phonons' mean energy is 34 meV, and so the Huang–Rhys factor is 5.7. That makes the band 0.19 eV wide at half its height in the cold, and 0.25 eV at 300 K. The two states' parabolas cross 0.37 eV up, which is the classical barrier to capture without light. Any error in HSE06's gap passes into these energies. This capture is at the level (−1/−2), 0.69 eV above the valence-band top and 0.73 eV below the conduction-band bottom. That isn't among the levels above, since the state at a charge of −2 misses being stable by 0.01 eV where it comes nearest. In that state, with two unpaired electrons and 60% of the atoms' spin on two Os, its 5 nearest Os (at first 2.38 to 2.56 Å away) move about 0.05 Å outwards, and its 3 nearest Si (at first 2.63 to 2.81 Å away) move about 0.15 Å inwards.", "These further numbers aren't settled. A state at a charge of −3 isn't counted, since a carrier might trap itself more deeply. If it is counted, then by r²SCAN's own states, at 0, −1, −2, −3 and −4, (−1/−3) lies 0.68 eV above the valence-band top, and (−3/−4) lies 0.68 eV above the valence-band top.", "A separate search, for the crystal's doping limits, found this defect lower, with a formation energy at the valence-band top of 5.29 eV at a charge of −4, though perhaps on another site. So a stable charge or a level may be missing or wrong here. Whether a charge more positive than −3 is stable isn't known, since that turns on an energy that this method can't give.", "These numbers aren't settled, and are only for information. The charges that came out stable are 0, −1 and −4. With the Fermi level at the valence-band top, the formation energy came out at 3.16 eV at a charge of 0, 3.47 eV at −1, 4.16 eV at −2 and 5.49 eV or less at −3. A bound isn't a run's energy, but that of the next charge with a weakly bound carrier added. Counted from the valence-band top, the runs put the level (0/−1) at 0.31 eV and the level (−1/−4) at 0.68 eV.", "With the Fermi level less than 0.05 eV below the conduction-band bottom its energy is below zero, so it would form until it had pushed the Fermi level back.", "The remaining notes are on the crystal's structure and ground state.", "Learned potentials relaxed some other structures of this formula and put them higher, and DFT didn't calculate them, so one may still be lower."], "on_the_method": {"known_error": "This sort of defect wasn't checked systematically, but donors' levels deeper than 0.1 eV were 0.4 eV from measured ones on average, and anion vacancies' 0.6 eV; formation energies were 0.5 eV off for Schottky and Frenkel pairs, nearly all in halides, and a like calculation of neutral oxygen vacancies was 0.8 eV off."}}, "run_times": {"this_property": ["Our DFT code, r²SCAN single point (40 atoms, 16 k-points): 29 s on 4 vCPUs (Intel Xeon).", "Our DFT code, HSE06 single point with band energies (40 atoms, 45 k-points, bands at 2 k-points): 3.7 min on 32 vCPUs (AMD EPYC).", "Our DFT code, r²SCAN single point with band energies (40 atoms, 32 k-points, bands at 4 k-points): 13 s on 16 vCPUs (Intel Xeon).", "Our DFT code, r²SCAN DFPT Γ-point phonons, permittivity and Born charges with their ground state (40 atoms, 54 k-points, 200-point k-mesh for the density and further k-points of its own for the field's response): 5.1 min on 16 vCPUs (AMD EPYC).", "pydefect, finite-size charge corrections, 20 runs: 2 to 3 s each on 4 vCPUs, summing to 51 s.", "Its runs, timed or not, include those on the perfect crystal, and any on an element, but not those behind its hull of competing phases."]}}